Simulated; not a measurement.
{"formula": "Na2CeGeTe4", "space_group": "P2/m", "property": "magnetic ground state among collinear orders", "method": {"name": "r²SCAN+rVV10", "program": "dft", "known_error": "On compounds of Ce, Yb and the actinides in our tests, it told rightly whether a magnet has a net moment or is an antiferromagnet in 29 of 41, and gave moments to 30 of 43 that have no magnetic order. Its competing phases and elements may have used any of our builds. Put on one zero, their energies agreed within 0.13 meV per atom in nine of ten, but about one magnetic run in fifty ended in another state."}, "notes": ["The values leave out spin–orbit coupling.", "r²SCAN leaves the 4f electron of trivalent Ce at the Fermi level, which can make an insulator a metal. A partly filled 4f shell has several states in r²SCAN, and a calculation can end in one that is up to 0.1 eV per atom above the lowest."], "caution": "Some of these results are doubtful; see the notes after them.", "structure": {"cell": {"a": 7.656, "b": 4.414, "c": 7.688, "beta": 108.82}, "sites": [["Na", "1a", 0, 0, 0], ["Na", "1e", 0.5, 0.5, 0], ["Ce", "1f", 0, 0.5, 0.5], ["Ge", "1g", 0.5, 0, 0.5], ["Te", "2m", 0.2514, 0, 0.7322], ["Te", "2n", 0.2615, 0.5, 0.2745]], "relaxed_in": "r²SCAN+rVV10", "starting_structure": "a calculated one from the Alexandria database"}, "values": {"magnetic_order": "none", "kind_of_order_is_decided_in_this_method": true, "net_moment_μB_per_formula_unit": 0.0}, "ground_state": {"method": "r²SCAN+rVV10", "program": "dft", "energy_above_hull_meV_per_atom": 83}, "notes_on_the_results": {"notes": ["No lower state came from starting with parallel or opposed spins.", "In r²SCAN+rVV10, a gap as narrow as this crystal's is often half the real one, or less.", "Its Ce comes out tetravalent, with no moment, which is doubtful in a compound without N, O, F or Cl: in our tests Ce was trivalent in all 30 such compounds that had a gap and a measured structure, though most of their formulas ask for that. So the real crystal, if it exists, may have moments on Ce, and then a narrower gap or none, whatever the method's usual error."]}}